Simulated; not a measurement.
{"property": "core-level binding energies and their shifts (XPS)", "surface": "Si(100)-(2×1), with one OH and one H on each dimer, and every OH on the same side of the row", "species": "GeCl4 (germanium tetrachloride), after a reaction on the surface. It is split into Cl3Ge (bonded to the surface's Si) and Cl (bonded to the surface's Si). Within the adsorbate 1 Ge–Cl bond opened. Within the slab 1 Si–Si bond opened.", "structure_from": "r²SCAN+rVV10 in our DFT code relaxed it, after a search with a learned potential. That search was for the whole adsorbate and met this product on the way, so other products may lie lower, and the barrier to it wasn't calculated. In that functional it lies at -1.37 eV from the clean slab and the free adsorbate.", "series": ["Core levels of the products of the adsorption of the compounds MCl4 on Si(100)-(2×1), with one OH and one H on each dimer, and every OH on the same side of the row, changing the central atom M", "Core levels of the products of the adsorption of GeCl4 on Si(100), changing how the surface is ended"], "slab": "The slab was cut from the bulk crystal, with 7 atomic layers and an H-capped back. The lowest 2 layers and their H are held. The best arrangements from annealing with the learned potential PET-MAD-S were at most 0.01 eV lower in DFT. Here its cell has 56 Si, 24 H, 4 O, Ge and 4 Cl in all, on 1.18 nm², which makes 0.85 of the added species per nm². The clean face is metastable, as a rearranged form of a slab of 84 atoms lies about 0.8 eV lower in r²SCAN+rVV10.", "definition": "A binding energy is the energy that takes one electron out of that atom's core shell, with the other electrons relaxed and the nuclei held, as in the main line of an X-ray photoelectron spectrum (XPS). It counts from the clean face's vacuum level, with the substrate's own lines held where they are on the clean face, as spectra are aligned in practice. A measured spectrum counts from the sample's Fermi level, and so lies several eV lower, so it's the distances between the lines here, the substrate's included, that compare with one. A shift is this line less the other, so that a positive one is a higher binding energy. Its initial-state part is the change in the depth of the shell's Kohn–Sham level without a hole, and its final-state part is the rest, which is negative where the hole is better screened. Satellites, multiplets and vibrations are left out.", "method": "Plane-wave PAW DFT in VASP 6.6.1, in r²SCAN, HSE06 and PBEsol, all on that one structure, with a cutoff of 450 eV, real-space projectors, Gaussian smearing of 0.05 eV, a shifted 2×2 mesh, and the Coulomb kernel cut off across the vacuum. The PAW files are Si_GW, H, O, Ge_d and Cl_GW. Each energy is the difference of two self-consistent total energies, with and without the hole (ΔSCF). The hole is spherical and has no spin, and the rest of the core is frozen. The runs have no spin. The electron leaves the slab. Our own classical correction turns the thin slab, with a hole in every cell, into a thick solid with one hole. It treats the hole as a charge in a layered dielectric (after Komsa and Pasquarello, Phys. Rev. Lett. 110, 095505, 2013), whose permittivity is the slab's own answer to a field in r²SCAN. With a hole the bands' fillings are held, with few or no empty bands, so VASP's warnings of too few bands and of their order are expected. The energy is minimised until a step gains under 3 meV, or for at most 16 steps (twice, if those still gain over 30), in PBEsol from the ground state's orbitals, and then in each other functional from the last one's. That aims at the state which grows out of the ground state, though where the hole pulls an empty level down, electrons can drift into it. Ge's 3d shell is in the valence, so a hole in its 3p shell stands in for one in 3d. HSE06 took one point of that mesh, plus r²SCAN's change from there to the whole mesh. Charges are Bader's, from critic2, and count the hole's own. They're only a rough guide to a shift, since a hole makes its atom's basin swell, and the border between two atoms of one element moves easily. So a species' gain of Bader electrons overstates what the hole draws from the slab, most of all where its atom is bonded to the surface. A bond here is a distance within about 0.4 Å of the sum of two covalent radii.", "scale": "The calculation gives only differences, so each functional is made to match one measured line of each element, which no shift depends on: Ge 3d5/2 at 36.85 eV in GeH4 gas (our estimate from the unresolved doublet's 36.9 eV in Perry and Jolly, 1973, on a later calibration); Cl 2p3/2 at 207.39 eV in HCl gas (as given by Beach, 1985); Si 2p3/2 at 107.1 eV in SiH4 gas (our estimate from the 107.3 eV that Ozaki et al., 2016 give for Si 2p, which we take for the doublet's centre); O 1s at 539.9 eV in H2O gas (as given by Ozaki et al., 2016).", "known_errors": "Our lab check was on bare and ended faces of Si, Ge, diamond and SiC, small organic molecules on Si and Ge, and bare III–V faces. r²SCAN missed 31 measured shifts between two lines of one element in one sample by 0.12 eV on average, or 25% of their mean size (HSE06 by 0.12 eV and PBEsol by 0.14 eV), and by 0.6 at most, and had the right sign in 24 of the 25 of 0.2 eV or more. It missed 6 distances between lines of unlike elements by 0.17 eV on average, or 0.06% (HSE06 by 0.16 eV and PBEsol by 0.24 eV), and by 0.3 at most. In a change of those from one species or surface to another it missed by 0.23 eV, or 25% of the changes' mean size. That met our own marks. It had no case like this one, with such a species on this sort of substrate, so these values' errors may be larger. On the molecules by which we chose the PAW files, r²SCAN's shifts differed on average from those of all-electron PySCF, whose whole core relaxes, by 0.04 eV for Ge (1%; 5 molecules; 0.10 eV in the final-state part alone), 0.09 eV for Cl (3%; 7 molecules; 0.03 eV in the final-state part alone), 0.18 eV for Si (7%; 6 molecules; 0.11 eV in the final-state part alone) and 0.03 eV for O (2%; 8 molecules; 0.05 eV in the final-state part alone). In tests on a few insulators and semiconductors, a line moved by 0.03 eV on average and 0.16 at most with the holes twice as far apart, at the same coverage (21 holes, in PBEsol); by 0.03 eV on average and 0.10 at most with a thicker slab (9 holes, in PBEsol); by 0.01 eV on average and 0.08 at most with a finer k-mesh (15 holes, in PBEsol); by 0.03 eV on average and 0.13 at most with a cutoff of 600 eV and exact projectors (9 holes, in r²SCAN). No shift of a surface species from a free molecule was checked against measurements, and such a one also has the error of the face's vacuum level. The lines are for this coverage, and include the field of the species in the other cells. In three PBEsol tests outside metals, a quarter of the coverage moved a line by 0.14 to 0.37 eV, or 14 to 27% of the species' change to the vacuum level. A line also depends on its structure: bonds 0.02 Å shorter moved one molecule's Hf 4f by 0.22 eV.", "doubts_on_the_structure": ["Its slab is in a rearranged form, 0.8 eV below that of the clean face whose lines are given here, and its energy counts from that lower one."], "substrate": {"about": "Its own lines are of a hole on one atom near the clean slab's middle, which is only 6 Å under its outermost atoms, moved by their initial-state shifts to the mean of that element's atoms there.", "binding_energy_eV": {"Si 2p3/2": {"r²SCAN": 103.57, "HSE06": 103.68, "PBEsol": 103.71}}, "standard_deviation_of_those_atoms'_levels_in_r²SCAN_eV": {"Si": 0.15}, "electronic_permittivity_in_the_slab's_middle_in_r²SCAN": 11.3, "change_of_the_vacuum_level_from_the_clean_face's_in_r²SCAN_eV": 0.83}, "lines": [{"line": "Ge 3d5/2", "atom": "Ge1", "which_is": "Ge in Cl3Ge, bonded to 3 Cl, and to Si of the surface", "atoms_like_it_with_itself": 1, "bond_lengths_ang": {"Cl": [2.15, 2.17, 2.19], "surface Si": [2.4]}, "height_over_the_clean_face's_outermost_heavy_atom_ang": 0.8, "binding_energy_eV": {"r²SCAN": 36.01, "HSE06": 36.19, "PBEsol": 35.86}, "shifts": [{"from": "free GeCl4's Ge bonded to 4 Cl", "eV": {"r²SCAN": -3.41, "HSE06": -3.33, "PBEsol": -3.39}, "initial-state_part_in_r²SCAN_eV": -1.5, "final-state_part_in_r²SCAN_eV": -1.91}], "in_r²SCAN": {"bader_charge_without_and_with_the_hole_e": [1.15, 1.16], "species'_gain_of_bader_electrons_with_the_hole": 0.46, "correction_for_the_hole's_images_already_included_eV": 2.84}}, {"line": "Cl 2p3/2", "atom": "Cl2", "which_is": "Cl, bonded to Si of the surface", "atoms_like_it_with_itself": 1, "bond_lengths_ang": {"surface Si": [2.08]}, "height_over_the_clean_face's_outermost_heavy_atom_ang": -0.1, "binding_energy_eV": {"r²SCAN": 203.7, "HSE06": 203.7, "PBEsol": 203.65}, "shifts": [{"from": "free GeCl4's Cl bonded to Ge", "eV": {"r²SCAN": -2.82, "HSE06": -2.83, "PBEsol": -2.86}, "initial-state_part_in_r²SCAN_eV": -1.06, "final-state_part_in_r²SCAN_eV": -1.76}], "in_r²SCAN": {"bader_charge_without_and_with_the_hole_e": [-0.77, -0.03], "species'_gain_of_bader_electrons_with_the_hole": 0.17, "correction_for_the_hole's_images_already_included_eV": 2.62}}, {"line": "Cl 2p3/2", "atom": "Cl3", "which_is": "Cl in Cl3Ge, bonded to Ge", "atoms_like_it_with_itself": 3, "bond_lengths_ang": {"Ge": [2.17]}, "hydrogen_bonds": ["accepted from O, 2.22 Å from the H"], "height_over_the_clean_face's_outermost_heavy_atom_ang": 1.4, "binding_energy_eV": {"r²SCAN": 203.74, "HSE06": 203.77, "PBEsol": 203.72}, "shifts": [{"from": "free GeCl4's Cl bonded to Ge", "eV": {"r²SCAN": -2.78, "HSE06": -2.76, "PBEsol": -2.78}, "initial-state_part_in_r²SCAN_eV": -1.04, "final-state_part_in_r²SCAN_eV": -1.74}], "in_r²SCAN": {"bader_charge_without_and_with_the_hole_e": [-0.52, 0.1], "species'_gain_of_bader_electrons_with_the_hole": 0.3, "range_of_the_like_atoms'_initial-state_shifts_from_this_one_eV": [-0.09, 0.13], "correction_for_the_hole's_images_already_included_eV": 2.92}}, {"line": "Si 2p3/2", "atom": "Si4", "which_is": "surface Si bonded to O and 2 Si, and to Cl of the species", "atoms_like_it_with_itself": 1, "bond_lengths_ang": {"O": [1.65], "Si": [2.32, 2.35], "species Cl": [2.08]}, "height_over_the_clean_face's_outermost_heavy_atom_ang": -1.5, "binding_energy_eV": {"r²SCAN": 105.3, "HSE06": 105.41, "PBEsol": 105.24}, "shifts": [{"from": "the substrate's own line", "eV": {"r²SCAN": 1.73, "HSE06": 1.73, "PBEsol": 1.53}, "initial-state_part_in_r²SCAN_eV": 1.11, "final-state_part_in_r²SCAN_eV": 0.62}], "in_r²SCAN": {"bader_charge_without_and_with_the_hole_e": [1.44, 0.57], "correction_for_the_hole's_images_already_included_eV": 2.48}}, {"line": "O 1s", "atom": "O5", "which_is": "surface O bonded to 2 Si", "atoms_like_it_with_itself": 1, "bond_lengths_ang": {"Si": [1.65, 1.65]}, "height_over_the_clean_face's_outermost_heavy_atom_ang": -0.9, "binding_energy_eV": {"r²SCAN": 535.68, "HSE06": 535.63, "PBEsol": 535.7}, "in_r²SCAN": {"bader_charge_without_and_with_the_hole_e": [-1.63, -0.95], "correction_for_the_hole's_images_already_included_eV": 2.51}}, {"line": "Si 2p3/2", "atom": "Si6", "which_is": "surface Si bonded to H, O and 2 Si", "atoms_like_it_with_itself": 2, "bond_lengths_ang": {"H": [1.49], "O": [1.65], "Si": [2.35, 2.36]}, "height_over_the_clean_face's_outermost_heavy_atom_ang": -1.4, "binding_energy_eV": {"r²SCAN": 104.74, "HSE06": 104.82, "PBEsol": 104.73}, "shifts": [{"from": "the substrate's own line", "eV": {"r²SCAN": 1.17, "HSE06": 1.13, "PBEsol": 1.02}, "initial-state_part_in_r²SCAN_eV": 0.5, "final-state_part_in_r²SCAN_eV": 0.67}], "in_r²SCAN": {"bader_charge_without_and_with_the_hole_e": [1.6, 0.49], "correction_for_the_hole's_images_already_included_eV": 2.46}}, {"line": "Si 2p3/2", "atom": "Si7", "which_is": "surface Si bonded to H and 2 Si, and to Ge of the species", "atoms_like_it_with_itself": 1, "bond_lengths_ang": {"H": [1.5], "Si": [2.34, 2.35], "species Ge": [2.4]}, "height_over_the_clean_face's_outermost_heavy_atom_ang": -1.5, "binding_energy_eV": {"r²SCAN": 104.24, "HSE06": 104.35, "PBEsol": 104.3}, "shifts": [{"from": "the substrate's own line", "eV": {"r²SCAN": 0.67, "HSE06": 0.67, "PBEsol": 0.59}, "initial-state_part_in_r²SCAN_eV": 0.44, "final-state_part_in_r²SCAN_eV": 0.23}], "in_r²SCAN": {"bader_charge_without_and_with_the_hole_e": [0.75, -0.42], "correction_for_the_hole's_images_already_included_eV": 2.57}}], "agreement_of_the_functionals": {"shifts_whose_sign_they_agree_on": 6, "shifts_whose_sign_they_disagree_on": 0, "their_mean_span": "0.10 eV, or 5% of the shifts' mean size"}, "clean_face's_top_atoms'_binding_energies_in_r²SCAN_eV": ["O bonded to H and Si, 0.0 Å deep: 536.60", "Si bonded to O and 3 Si, 1.5 Å deep: 104.55", "Si bonded to H and 3 Si, 1.5 Å deep: 103.77", "Si bonded to 4 Si, 2.8 Å deep: 103.48"], "structure": {"about": "In Å, with z along the outward normal. The atoms with lines are numbered, and the rest of the species and the slab's nearest atoms follow.", "cell_ang": [[10.872, 0.0, 0.0], [0.0, 10.872, 0.0], [0.0, 0.0, 23.0]], "atoms": ["Ge1 0.00 0.00 0.00", "Cl2 -4.22 3.70 -0.94", "Cl3 2.08 -0.16 0.60", "Si4 -3.13 2.65 -2.37", "O5 0.89 4.13 -1.72", "Si6 -0.20 5.26 -2.27", "Si7 -0.15 -0.22 -2.39", "Cl -1.08 -1.50 1.09", "Cl -0.52 1.90 0.96", "H -0.82 5.90 -1.08", "H 0.90 -1.29 -2.37", "Si 2.03 3.07 -2.25", "O -2.23 1.56 -1.51", "H -1.82 1.92 -0.70", "H 2.46 -2.12 -0.37", "Si -4.55 1.34 -3.66", "Si 0.93 1.47 -3.59", "Si -1.80 4.14 -3.59", "Si 0.95 6.80 -3.63", "Si -1.88 -1.29 -3.56", "H 2.66 2.45 -1.06", "H 4.74 5.74 -0.96", "O 2.28 -2.96 -0.82", "H -3.35 -2.54 -0.95", "O 4.98 -0.02 -0.84", "Si 3.58 4.20 -3.60", "H 5.58 0.54 -0.32", "Si -0.48 8.19 -4.89", "Si 4.46 6.03 -2.39", "Si 2.31 0.06 -4.90"]}, "run_times": ["the ground state of a slab in VASP, in PBEsol and then r²SCAN, with its answer to a field (89 atoms): 415 s on 16 vCPUs (AMD EPYC).", "the ground state of a slab in VASP, in PBEsol and then r²SCAN and then HSE06 (89 atoms): 750 s on 16 vCPUs (AMD EPYC).", "a core hole of a slab in VASP, in PBEsol and then r²SCAN, 7 runs (89 atoms): 244 to 352 s each on 16 vCPUs (AMD EPYC, Intel Xeon).", "a core hole of a slab in VASP, in PBEsol and then r²SCAN and then HSE06, 7 runs (89 atoms): 321 to 601 s each on 16 vCPUs (AMD EPYC, Intel Xeon)."]}